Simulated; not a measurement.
{"formula": "KAgMgCl6", "space_group": "C2", "property": "effective masses", "method": {"name": "r²SCAN+rVV10 without spin–orbit coupling or phonons, as the bare bands' conductivity masses, averaged over each edge's carriers at 300 K", "program": "The DFT code and BoltzTraP2 26.3.1"}, "notes": ["A carrier's mass is the harmonic mean over directions.", "The distance to the next band is the least at one k-point, among the states within 0.1 eV of the edge.", "Coordinates of k are in the reciprocal axes of the conventional cell."], "caution": "Some of these results are doubtful; see the notes after them.", "structure": {"cell": {"a": 6.871, "b": 10.385, "c": 6.87, "beta": 95.68}, "sites": [["K", "2a", 0, 0, 0], ["Ag", "2b", 0, 0.3158, 0.5], ["Mg", "2b", 0, 0.6714, 0.5], ["Cl", "4c", 0.1289, 0.481, 0.7057], ["Cl", "4c", 0.1767, 0.7928, 0.7505], ["Cl", "4c", 0.1877, 0.1606, 0.6842]], "relaxed_in": "r²SCAN+rVV10", "starting_structure": "a calculated one from the Alexandria database"}, "values": {"electron_mass_mₑ": 4.3, "electron_masses_by_direction_mₑ": {"along b": 1.6, "at 8° from [101]": 18, "at 8° from [10−1]": 33}, "electron_density_of_states_mass_mₑ": 8.7, "effective_density_of_conduction_states_at_300_K_per_cm3": 6.4e+20, "conduction_bottom_at": "near k = (0, 0.57, 0.5)", "distance_to_the_next_conduction_band_eV": "over 5", "hole_mass_mₑ": 5.2, "hole_masses_by_direction_mₑ": {"at 12° from [10−1]": 2.3, "along b": 10, "at 12° from [101]": 23}, "hole_density_of_states_mass_mₑ": 6.6, "effective_density_of_valence_states_at_300_K_per_cm3": 4.2e+20, "valence_top_at": "zone-boundary point k = (0, 0, 0.5)", "distance_to_the_next_valence_band_eV": 0.34}, "ground_state": {"method": "r²SCAN+rVV10", "program": "dft", "energy_above_hull_meV_per_atom": 84, "magnetic_order": "none"}, "notes_on_the_results": {"notes": ["Electrons, whose edge lies at a point near k = (0, 0.57, 0.5): 1.62 mₑ along b, 17.9 at 8° from [101] and 33.2 at 8° from [10−1], with a harmonic mean of 4.26. Their density-of-states mass, with all bands and valleys, is 8.66 mₑ. At the edge's own wavevector, the next band lies 6.64 eV higher. Among the states within 0.1 eV of the edge, that vertical distance falls to about 5.38 eV.", "The gap of these bands, 0.55 eV, is well under HSE06's with spin–orbit coupling, 1.22, so their edges may be other states than the real ones, or have other shapes.", "The remaining notes are on the crystal's structure and ground state.", "At its size, the gap in r²SCAN+rVV10 is typically 20 to 40% too narrow, by our tests, and can be under half the real one."], "on_the_method": {"known_error": "We have no test on bands as narrow as its electrons' and holes', whose masses depend strongly on the functional, and whose real carriers often hop as small polarons."}}, "run_times": {"this_property": ["r²SCAN+rVV10 single point with band energies, 5 runs (9 atoms, 5×5×5 k-mesh): from 13 s (bands at 67 k-points) to 29 s (bands at 320 k-points) on 16 vCPUs (Intel Xeon), summing to 1.7 min.", "BoltzTraP2, band interpolation and Boltzmann transport (9 atoms, 3 bands, 581 irreducible k-points): 5 s on 4 vCPUs (AMD EPYC).", "Together these used 27 vCPU-minutes."]}}